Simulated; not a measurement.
{"formula": "TaNbZn", "space_group": "Cmme", "property": "plasma frequency and Fermi velocity", "method": {"name": "r²SCAN", "program": "The DFT code and BoltzTraP2 26.3.1", "known_error": "In our tests on 28 metals, its plasma frequencies missed the measured ones by 13% in the median and were mostly too high, most of all in the magnets Fe and FeSn, at 1.7 and 2.6 times the measured."}, "notes": ["BoltzTraP2 interpolated the bands from 4326 irreducible k-points. The sums over the Fermi surface are at 300 K, without spin–orbit coupling. The plasma frequency is Drude's, unscreened. All electrons are taken to have one mean free path λ, which isn't calculated. Correlations that make electrons heavier are left out."], "structure": {"cell": {"a": 3.414, "b": 4.376, "c": 13.533}, "sites": [["Ta", "4g", 0, 0.25, 0.0871], ["Nb", "4g", 0, 0.25, 0.7365], ["Zn", "4g", 0, 0.25, 0.4265]], "relaxed_in": "r²SCAN", "starting_structure": "a calculated one from the Alexandria database"}, "values": {"plasma_frequency_eV": 5.47, "rms_fermi_velocity_1e5_m_per_s": 5.04, "resistivity_times_mean_free_path_1e-16_ohm_m2": 9.26, "lowest_plasma_frequency_eV": 3.79, "highest_plasma_frequency_eV": 6.54, "resistivity_times_mean_free_path_along_best_axis_1e-16_ohm_m2": 6.35, "resistivity_times_mean_free_path_along_worst_axis_1e-16_ohm_m2": 20.5}, "ground_state": {"method": "r²SCAN", "program": "dft", "energy_above_hull_meV_per_atom": 107, "magnetic_order": "none"}, "notes_on_the_results": {"notes": ["The plasma frequency is 6.54 eV along a, 5.72 along b and 3.79 along c, with a root mean square of 5.47. On their own k-mesh, these sums have 0.76 states per eV and atom at the Fermi level.", "The resistivity times λ is 6.35 × 10⁻¹⁶ Ω m² along a, 8.52 along b and 20.5 along c, with a harmonic mean of 9.26.", "The remaining notes are on the crystal's structure and ground state.", "The crystal's relaxation began in space group C2/m with 6 atoms in the primitive cell, and ended within 0.03 Å of the higher symmetry of space group Cmme."]}, "run_times": {"this_property": ["r²SCAN single point with band energies, 8 runs (6 atoms, 512 k-points): from 6 s (bands at 320 k-points) to 23 s (bands at 2,163 k-points) on 16 vCPUs, summing to 1.9 min.", "BoltzTraP2, band interpolation and Boltzmann transport, 3 runs (6 atoms, 7 bands): from 10 s (219 irreducible k-points) to 19 s (1,526 irreducible k-points) on 4 vCPUs (AMD EPYC), summing to 39 s.", "BoltzTraP2, band interpolation and Boltzmann transport (6 atoms, 7 bands, 4,326 irreducible k-points): 51 s on 32 vCPUs (Intel Xeon).", "Together these used 60 vCPU-minutes."]}}